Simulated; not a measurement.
{"formula": "Ca2SnO4", "space_group": "Cmce", "property": "orbital make-up of the electronic states", "method": {"name": "r²SCAN, with Löwdin's projections of the states", "program": "our DFT code", "known_error": "In our tests on 61 crystals, our DFT code and VASP agreed within 0.05 eV on a centre and 1 point on a share nine times in ten, but another choice of orbitals often changes a share by 10 to 60% of itself, and typically moves a centre by 0.1 eV, or by 0.3 for an early metal's d and 0.7 for a metal's p."}, "notes": ["Our DFT code projects the states on free atoms' orbitals, made orthogonal by Löwdin's method, and our own script averages over energy, so counts and shares are approximate.", "A shell's centre is the mean energy of the middle 80% of its filled states, over all its element's atoms, and its marks are the means around their 10% and 90% points. Its count includes its share of the bonds, so a formally empty shell has one too.", "What a shell has below the lowest energy that is counted, as in the 2s bands of N, O and F, is left out, so its count can be short.", "Energies are from the valence-band top, and states are counted down to −12 eV, or −17 for Sn 5s. A shell may have gaps between its marks, so its centre is a mean and needn't be a level. Weight in a distant band can pull a mark far out, and the centre too.", "The shares of the highest filled and the lowest empty state are means over any states that are degenerate with them. Those within 0.3 eV can differ, since a flatter band nearby can outweigh that state.", "The empty d shell of Ca is projected on for the shares, and not for the counts.", "The d shell of Ca is wide enough to take in part of the neighbours' states, so its weight in the filled states can be too high.", "These states are calculated without spin–orbit coupling, which would split Sn 5p.", "The remaining notes are on the crystal's structure and ground state.", "The gap in r²SCAN is typically 20 to 30% too narrow, by our tests."], "caution": "Some of these results are doubtful; see the notes after them.", "values": {"filled_shells": {"Sn 5s": {"electrons_per_atom": 0.7, "centre_eV": -6.3, "lower_mark_eV": -12.4, "upper_mark_eV": -3.8}, "Sn 5p": {"electrons_per_atom": 0.9, "centre_eV": -3.35, "lower_mark_eV": -5.2, "upper_mark_eV": -1.8}, "O 2p": {"electrons_per_atom": 5.2, "centre_eV": -1.42, "lower_mark_eV": -3.9, "upper_mark_eV": -0.3}}, "shares_within_0.3_eV_of_the_valence_band_top_percent": {"O 2p": 94, "Ca 3d": 4, "the rest": 2}, "shares_within_0.3_eV_of_the_conduction_band_bottom_percent": {"Sn 5s": 23, "O 2p": 17, "Ca 3d": 1, "the rest": 58}, "shares_of_the_highest_filled_state_percent": {"O 2p": 98, "Ca 3d": 1, "the rest": 2}, "shares_of_the_lowest_empty_state_percent": {"Sn 5s": 21, "O 2p": 15, "the rest": 64}}, "structure": {"cell": {"a": 5.608, "b": 11.781, "c": 5.741}, "sites": [["Ca", "8f", 0, 0.1518, 0.4886], ["Sn", "4a", 0, 0, 0], ["O", "8e", 0.25, 0.4616, 0.25], ["O", "8f", 0, 0.1674, 0.0916]], "relaxed_in": "r²SCAN", "starting_structure": "a guess, made by putting other elements into another crystal's structure, and relaxing or resizing it with learned potentials"}, "ground_state": {"method": "r²SCAN", "program": "our DFT code", "energy_above_hull_meV_per_atom": 79, "magnetic_order": "none"}, "notes_on_the_results": {"notes": ["The rest of the states lies in shells that aren't named, such as most elements' outer s, or in no orbital, as between the atoms. At the conduction-band bottom it is so large that the named shells are a poor description. Most metals' empty p shells aren't projected on, so their neighbours' counts and shares take in part of that weight.", "The remaining notes are on the crystal's structure and ground state.", "The crystal lies 79 meV per atom above another structure of this formula, a measured one (COD 1529022) in space group Pbam."]}, "run_times": {"this_property": ["Our DFT code, r²SCAN single point with density of states, 2 runs (14 atoms, 5×5×5 k-mesh, 1,210-point k-mesh for the density of states): 17 to 19 s each on 16 vCPUs (AMD EPYC).", "Of these, the runs added for the analysis of the shells (methods run: r²SCAN) used 4.5 vCPU-minutes.", "Of these, the runs added for the analysis of the band edges (methods run: r²SCAN) used 5.1 vCPU-minutes.", "A calculation may also rest on runs that weren't added for it."]}}